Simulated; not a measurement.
{"formula": "CrSn3Se6", "space_group": "R3", "property": "relaxed structure and formation energy", "method": {"name": "r²SCAN+rVV10", "program": "dft"}, "notes": ["A learned potential took the relaxation's first steps, and DFT finished it. No distortion of lower symmetry was looked for, except any that an order of spins or orbitals brings, so the crystal may be unstable against one.", "The values with spin–orbit coupling rest on a further run, with no atom moved and the spins started along c. All the others leave it out.", "The hull is built from a list of measured and predicted phases of these elements, in the same method. Most of those were relaxed by a learned potential and then loosely by DFT, which in a few left the potential's cell as it was.", "In our tests the cohesive energies of 22 transition metals missed by 0.4 eV per atom on average, and a compound carries its elements' errors in proportion.", "The states at the Fermi level are averaged over about 0.1 eV.", "A label such as Sn1 counts that element's sites, in the structure's order.", "The formation energy is relative to antiferromagnetic bcc Cr, grey Sn and trigonal Se.", "Our list of phases has no other structure of this formula, so none was compared.", "Without a U, r²SCAN+rVV10 can turn an insulating sulfide or selenide with moments into a metal, as r²SCAN did GaV₄S₈ in our tests, though most such metals had no gap in HSE06 either.", "r²SCAN+rVV10 can give a metal moments that are too large, or that the real one lacks, and can choose the wrong order."], "values": {"formation_energy_eV_per_atom": -0.447, "energy_above_hull_meV_per_atom": 105, "cohesive_energy_eV_per_atom": 3.48, "band_gap_eV": 0.0, "states_at_fermi_level_per_eV_per_atom": 0.34, "unenhanced_sommerfeld_coefficient_mJ_per_K2_per_mol_of_atoms": 0.8, "density_g_per_cm3": 5.75, "volume_Å3_per_atom": 25.49, "magnetic_order": "ferromagnetic", "kind_of_order_is_decided_in_this_method": true, "net_moment_μB_per_formula_unit": 2.13, "formation_energy_with_spin_orbit_eV_per_atom": -0.442, "band_gap_with_spin_orbit_eV": 0.0, "states_at_fermi_level_with_spin_orbit_per_eV_per_atom": 0.35, "dimensions_of_bonding": 3, "is_polar": true, "nearest_neighbours_Å": {"Cr–Se": 2.54, "Sn–Se": 2.71}, "neighbours": {"Cr": "6 Se at 2.54 Å [CrSe₆ octahedron, angles 85 to 98°]", "Sn1": "6 Se (3 at 2.79 and 3 at 2.98 Å) [SnSe₆ octahedron, angles 70 to 107°]", "Sn2": "6 Se (3 at 2.81 and 3 at 3.04 Å) [SnSe₆ octahedron, angles 77 to 104°]", "Sn3": "6 Se (3 at 2.71 and 3 at 2.74 Å) [SnSe₆ octahedron, angles 79 to 98°]", "Se1": "1 Cr at 2.54 Å and 3 Sn (1 at 2.74, 1 at 2.79 and 1 at 3.04 Å)", "Se2": "1 Cr at 2.54 Å and 3 Sn (1 at 2.71, 1 at 2.81 and 1 at 2.98 Å)"}, "shortest_distances_of_other_pairs_Å": {"Sn–Sn": 3.76, "Cr–Sn": 3.83}, "lowest_mixture_of_other_formulas": [{"formula": "SnSe2", "space_group": "P-3m1", "share_of_atoms": 0.45, "formation_energy_eV_per_atom": -0.443, "structure_is_from": "the Materials Project"}, {"formula": "SnSe", "space_group": "Pnma", "share_of_atoms": 0.3, "formation_energy_eV_per_atom": -0.478, "structure_is_from": "the Materials Project"}, {"formula": "Cr2Se3", "space_group": "R-3", "share_of_atoms": 0.25, "formation_energy_eV_per_atom": -0.834, "structure_is_from": "the Materials Project"}], "energy_above_that_mixture_meV_per_atom": 105}, "structure": {"cell": {"a": 6.834, "c": 18.906}, "sites": [["Cr", "3a", 0, 0, 0], ["Sn", "3a", 0, 0, 0.2023], ["Sn", "3a", 0, 0, 0.4791], ["Sn", "3a", 0, 0, 0.6781], ["Se", "9b", 0.0493, 0.3426, 0.5908], ["Se", "9b", 0.0557, 0.6889, 0.7507]], "relaxed_in": "r²SCAN+rVV10", "before_relaxation": {"source": "a calculated one from the Alexandria database", "space_group": "R3", "cell": {"a": 6.929, "c": 18.996}, "sites": [["Cr", "3a", 0, 0, 0], ["Sn", "3a", 0, 0, 0.2044], ["Sn", "3a", 0, 0, 0.4803], ["Sn", "3a", 0, 0, 0.68], ["Se", "9b", 0.0571, 0.3447, 0.592], ["Se", "9b", 0.0605, 0.6859, 0.7517]]}}, "notes_on_the_results": {"notes": ["Through its 6 Se, Cr shares a face with 1 Sn, edges with 3 Sn, and corners with 9 Sn. Through its 6 Se, Sn1 shares a face with 1 Cr, edges with 3 Sn, and corners with 3 Cr and 6 Sn (Sn–Se–Sn 119 to 140°). Through its 6 Se, Sn2 shares a face with 1 Sn, edges with 3 Sn, and corners with 6 Cr and 3 Sn (Sn–Se–Sn 116°). Through its 6 Se, Sn3 shares a face with 1 Sn, edges with 3 Cr, and corners with 9 Sn (Sn–Se–Sn 116 to 140°)."], "on_the_method": {"known_error": "On compounds with a large volume per atom in our tests, it missed measured formation enthalpies by 0.06 eV per atom and volumes by 1.7% on average. Its competing phases and elements may have used any of our builds. Put on one zero, their energies agreed within 0.13 meV per atom in nine of ten, but about one magnetic run in fifty ended in another state."}}, "run_times": {"relaxation_and_ground_state": ["The learned potential PET-OMat, first guess at the structure, which DFT may not use (10 atoms): 10 s on 4 vCPUs (AMD EPYC).", "r²SCAN+rVV10 single point, 2 runs (10 atoms, spin-polarised): 15 s (98 k-points, light settings) and 22 s (50 k-points) on 4 vCPUs (AMD EPYC).", "r²SCAN+rVV10 single point, 13 runs: from 7 s (10 atoms, 6×6×6 k-mesh, light settings) to 4.3 min (40 atoms, 128 k-points, spin-polarised) on 16 vCPUs (AMD EPYC), summing to 12 min.", "r²SCAN+rVV10 relaxation, 3 runs (spin-polarised): from 32 s (10 atoms, 196 k-points, 7 steps) to 3.3 min (40 atoms, 50 k-points, 6 steps) on 16 vCPUs (AMD EPYC), summing to 5.6 min.", "r²SCAN+rVV10 single point with band energies, 4 runs (10 atoms, 8×8×8 k-mesh, spin-polarised): from 34 s (bands at 15 k-points) to 51 s (bands at 138 k-points) on 16 vCPUs (AMD EPYC), summing to 2.7 min.", "r²SCAN+rVV10 single point with density of states (10 atoms, 98 k-points, 784-point k-mesh for the density of states, spin-polarised): 22 s on 16 vCPUs (AMD EPYC).", "r²SCAN+rVV10+SOC single point with density of states (10 atoms, 98 k-points, 784-point k-mesh for the density of states): 92 s on 16 vCPUs (AMD EPYC).", "Together these used 5.9 vCPU-hours."]}}